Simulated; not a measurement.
{"title": "Co-reactant's ligand exchange, on α-cristobalite SiO₂(101) with 4.9 single silanols per nm²: first SiHCl₃ binds at O–H and loses Cl as HCl; and in this step H₂O₂ replaces the grafted group's Cl with OOH, releasing HCl", "sort": "co-reactant's ligand exchange", "process": "Steps of this sort occur in a co-reactant's half-cycle of atomic layer deposition. These molecules and this surface are one of many combinations that were calculated for comparison, and need not be a working process.", "equation": "O–SiHCl₂* + H₂O₂ → O–SiHCl(OOH)* + HCl", "notation": "A star marks what is bound to the surface. The atoms before a grafted atom count the surface's hydrogens that its ligands have taken, and it may be bonded to more.", "surface": "α-cristobalite SiO₂(101) with 4.9 single silanols per nm², carrying the product of O–H* + SiHCl₃ → O–SiHCl₂* + HCl. Its Si atom is bonded to one O of the face's own", "molecules": ["SiHCl₃, trichlorosilane (TCS)", "H₂O₂, hydrogen peroxide", "HCl, hydrogen chloride"], "series": [{"series": "on α-cristobalite SiO₂(101) with 4.9 single silanols per nm²: first SiHL₃ binds at O–H and loses L as HL; and in this step H₂O₂ replaces the grafted group's L with OOH, releasing HL", "what_changes": "the ligand L", "here": "Cl"}, {"series": "on α-cristobalite SiO₂(101) with 4.9 single silanols per nm²: first a precursor of Si binds at O–H and loses Cl as HCl; and in this step H₂O₂ replaces the grafted group's Cl with OOH, releasing HCl", "what_changes": "the rest of the precursor", "here": "SiHCl₃"}, {"series": "on α-cristobalite SiO₂(101) with 4.9 single silanols per nm²: first SiHCl₃ binds at O–H and loses Cl as HCl; and in this step HY replaces the grafted group's Cl with Y, releasing HCl", "what_changes": "the molecule HY", "here": "H₂O₂"}], "method": {"slab": "The slab was cut from the bulk crystal, with two sheets of tetrahedra. Its lowest layers are held at the bulk's places, and their cut bonds are capped with H. Its top was annealed with the learned potential PET-MAD-S 1.6, and r²SCAN+rVV10 then chose among several forms. The cell has r²SCAN+rVV10's own lattice constants. For this record DFT relaxed all but the 40 held atoms of the slab's 115 (Si₃₃H₁₆O₆₄Cl₂), in a periodic cell of 12.86 by 12.86 Å at 99° (1.63 nm²) that is 25 Å high. Any DFT that went into making the slab beforehand, as for its lattice constants, was done in our DFT code, another plane-wave PAW code.", "dft": "Plane-wave PAW DFT in VASP 6.6.1, with a cutoff of 500 eV, the Γ point alone, Gaussian smearing of 0.01 eV and a dipole correction. Each gas is one molecule in a box, at the same cutoff. The PAW datasets are VASP's Cl_h, H_GW, O_GW_new and Si, whose projectors are applied in real space on slabs. Structures were converged on r²SCAN+rVV10's own forces, to 0.03 eV/Å unless a doubt says otherwise, by our optimiser, in which a learned potential only chooses the next point. Each energy is then a single point from a fresh start, with its total moment held at a whole number. Where a closed shell on a slab had orbitals that polarise easily, or a narrow gap, a start with opposed moments was tried too, and a triplet if that won, if the gap was narrow or, in r²SCAN+rVV10, if one atom had filled and empty levels close together. A molecule with a small gap was tried at other total moments. Other methods began from r²SCAN+rVV10's moments, and on a slab kept an open shell's total. The lowest state is given, and that search can miss a lower one. The values in HSE06-D3(BJ), rev-vdW-DF2 and RPBE are such single points on r²SCAN+rVV10's structures, and not those methods' own minima or saddles. RPBE has no dispersion term, so can put a state that dispersion binds, as it does a large adsorbed molecule, far too high. Short launches in RPBE start each run, seed its spins, and print the charges of r²SCAN+rVV10's orbitals, which they then hold still. Their energies and forces, of which VASP can warn, aren't used.", "search": "Paths were searched with the potential PET-MAD (PET-MAD-S 1.6, learned from r²SCAN without spin), with D3(BJ) added. From 6 choices of reacting atoms it relaxed 199 poses with the bonds half made, tried to climb from 32 of them to saddles, and drove the bonds from 20 other starts, and found 47 paths, repeats included. The choices were of these sorts: at the grafted Si, with the molecule's hydrogen going straight to the Cl; at the grafted Si, with the molecule's proton passed on by an OH bonded to one Si. A second learned potential made 181 further searches for saddles and relaxed 200 poses of the adsorbed gas. The path that is given began as the second potential's proposal. 10 of the lowest paths were then tried in DFT. The record gives one that runs downhill from the gas if there is one, and otherwise the lowest, preferring those without side reactions. Each saddle has a negative curvature in DFT, and was followed down on both sides. A lower path, or another reaction altogether, may exist. Any barrier between the gas and the path's start wasn't searched for in DFT.", "clusters": "A value “on a cluster” is the slab's in HSE06-D3(BJ), plus the named method's less HSE06-D3(BJ)'s on H8Cl2O4Si2, which is cut from each structure around the reacting atoms, with H on its 4 cut bonds. A gas is its own cluster. Those runs are PySCF's, all-electron and scalar-relativistic (X2C), with density fitting and no counterpoise correction. The functionals are in x2c-TZVPPall with added diffuse functions, and the VV10 and rVV10 terms are evaluated on densities that were converged without them. CCSD(T) is on restricted Hartree–Fock orbitals in x2c-TZVPPall, with a frozen core, and without the empty natural orbitals that MP2 and HSE06 hardly fill. MP2 adds those orbitals and the step to x2c-QZVPPall with diffuse functions, without extrapolating. Whatever the cluster leaves out, such as most of a molecule's binding by dispersion, stays the hybrid's. As a test of the cut, the change from r²SCAN+rVV10 to HSE06-D3(BJ) in the barrier differs by 0.05 eV between cluster and slab, or 9% of that value. In six other cases, ωB97M-V's values on a cluster lay a mean 0.07 eV (6%) from its values on the whole slab in our DFT code, mostly binding more, and 0.19 eV (25%) for one adsorption.", "zero_point_terms": "They are harmonic, from the vibrations of 12 atoms at and around the reacting bonds, with all the others held. Each is for r²SCAN+rVV10's own states, and needn't suit a method whose value is between others. DFT's are from central differences of 0.03 Å, which soften the turning of an X–H, so that a free H₂'s or HF's reads up to about 200i cm⁻¹. "}, "known_errors": ["This sort of step missed our check against measurements. Against 4 measured apparent activation energies, of silanes with silica's OH and of water with Al–CH₃, with zero-point terms added, r²SCAN+rVV10 was off by 0.27 eV on average (31% of their mean size), and too low in 2. On the same structures the error was 0.26 eV (30%) in HSE06-D3(BJ), 0.28 eV (33%) in rev-vdW-DF2, 0.48 eV (56%) in RPBE. Of 5 differences over 0.3 eV between those cases, r²SCAN+rVV10 had the right sign in 3, and was off by 0.45 eV (55%) on average. One reference was measured in supercritical CO₂, and one is our slope through two measured rates. No barrier of a metal precursor, or on a nitride, was checked. As a rough test of energies, one molecule's ligand exchanges in r²SCAN+rVV10 released this share of a whole cycle's measured heat, which includes the film's condensation: 72% for Al₂O₃. These checks, and any counts of repeated searches, are from calculations in our DFT code, another code. On our DFT code's structures for 81 cases, VASP's barriers and energies differed from that code's by a mean 0.016 eV in r²SCAN+rVV10 (1.4% of their mean size), by 0.009 eV or less in HSE06-D3(BJ) and RPBE (under 1%), and by 0.031 eV in rev-vdW-DF2 (3%). In the 38 quickest of 64 cases that were repeated whole, r²SCAN+rVV10's values differed by a median 0.013 eV (1%). But three of those searches ended with another path or site, and had values up to fourfold, or 1.5 eV, apart.", "In 97 random steps of this kind, searched with one potential, a second search with twice the tries found a path more than 0.1 eV lower, or one with no barrier, in 16, where barriers averaged 0.9 eV. Three slower ones hadn't ended, and neither search can find a mechanism that wasn't among its routes.", "In our DFT code, a finer k-mesh moved barriers and reaction energies by under 0.01 eV on average (under 1%), and by 0.17 eV at most.", "Energies are electronic ones, extrapolated to no smearing, with no zero-point, thermal or entropy terms and no spin–orbit coupling. They hold for this slab and coverage, and the slab's size wasn't varied for this case."], "doubts": ["Some of these results are doubtful; see the notes after them."], "reacting_bonds": {"site_and_mechanism": "at the grafted Si, with the molecule's proton passed on by an OH bonded to one Si", "bonds_to_form": ["Si112–O116", "H118–O98", "H102–Cl114"], "bonds_to_break": ["O116–H118", "O98–H102", "Si112–Cl114"]}, "outcome": "One saddle was found on the path.", "values": [{"quantity": "barrier", "definition": "The energy of the saddle less that of the adsorbed complex. The path itself starts 0.52 eV above the latter, and no barrier between those two was calculated.", "eV": {"r²SCAN+rVV10": 0.52, "CCSD(T) on a cluster": 0.77, "HSE06-D3(BJ)": 0.64, "rev-vdW-DF2": 0.55, "RPBE": 0.94, "ωB97M-V on a cluster": 0.68}, "agreement": "The slab's 3 methods with dispersion span 0.12 eV, or 23% of r²SCAN+rVV10's value.", "zero_point_term_to_add_eV": {"r²SCAN+rVV10": -0.06}}, {"quantity": "saddle's energy from the gas", "definition": "The energy of the saddle less that of the reactants apart. It's negative where the saddle lies below the gas's level.", "eV": {"r²SCAN+rVV10": -0.15, "CCSD(T) on a cluster": 0.19, "HSE06-D3(BJ)": 0.03, "rev-vdW-DF2": -0.07, "RPBE": 0.79, "ωB97M-V on a cluster": 0.08}, "agreement": "The slab's 3 methods with dispersion lie on both sides of zero, and span 0.18 eV, or 120% of r²SCAN+rVV10's value. RPBE, without dispersion, has the opposite sign to r²SCAN+rVV10. CCSD(T) on a cluster has the opposite sign to r²SCAN+rVV10. ωB97M-V on a cluster has the opposite sign to r²SCAN+rVV10.", "zero_point_term_to_add_eV": {"r²SCAN+rVV10": 0.02}}, {"quantity": "reverse barrier", "definition": "The energy of the saddle less that of the path's end.", "eV": {"r²SCAN+rVV10": 0.41, "CCSD(T) on a cluster": 0.66, "HSE06-D3(BJ)": 0.47, "rev-vdW-DF2": 0.41, "RPBE": 0.64, "ωB97M-V on a cluster": 0.52}, "agreement": "The slab's 3 methods with dispersion span 0.06 eV, or 15% of r²SCAN+rVV10's value.", "zero_point_term_to_add_eV": {"r²SCAN+rVV10": 0.01}}, {"quantity": "adsorption energy", "definition": "The energy of the adsorbed complex less that of the reactants apart. It's negative where the gas binds, before it reacts. Only places near the reacting sites were searched.", "eV": {"r²SCAN+rVV10": -0.67, "CCSD(T) on a cluster": -0.59, "HSE06-D3(BJ)": -0.61, "rev-vdW-DF2": -0.62, "RPBE": -0.15, "ωB97M-V on a cluster": -0.6}, "agreement": "The slab's 3 methods with dispersion agree on the sign, and span 0.06 eV, or 9% of r²SCAN+rVV10's value. RPBE, without dispersion, has the same sign as r²SCAN+rVV10.", "zero_point_term_to_add_eV": {"r²SCAN+rVV10": 0.08}}, {"quantity": "reaction energy", "definition": "The energy of the products apart less that of the reactants apart. It's negative where the step releases energy. The surface after was relaxed from this path's end, and may not be in its lowest form.", "eV": {"r²SCAN+rVV10": -0.19, "CCSD(T) on a cluster": -0.18, "HSE06-D3(BJ)": -0.07, "rev-vdW-DF2": -0.13, "RPBE": 0.16, "ωB97M-V on a cluster": -0.14}, "agreement": "The slab's 3 methods with dispersion agree on the sign, and span 0.12 eV, or 63% of r²SCAN+rVV10's value. RPBE, without dispersion, has the opposite sign to r²SCAN+rVV10.", "zero_point_term_to_add_eV": {"r²SCAN+rVV10": -0.06}}, {"quantity": "reaction energy to the lowest product found", "definition": "The same equation's energy, to the lowest product of a separate search over sites and conformers, which a learned potential proposed and DFT relaxed. No path to that product was calculated. This case's series take this value. Its route or site, before it relaxed: at the grafted Si, with the molecule's hydrogen going straight to the Cl. In it Si112 is bonded to H113, O105, O116 and Cl114; O116 is bonded to O117 and Si112.", "eV": {"r²SCAN+rVV10": -0.31, "HSE06-D3(BJ)": -0.19, "rev-vdW-DF2": -0.28, "RPBE": -0.06}, "agreement": "The slab's 3 methods with dispersion agree on the sign, and span 0.12 eV, or 39% of r²SCAN+rVV10's value. RPBE, without dispersion, has the same sign as r²SCAN+rVV10."}, {"quantity": "reaction energy before anything leaves", "definition": "The energy of the path's end less that of the reactants apart.", "eV": {"r²SCAN+rVV10": -0.56, "CCSD(T) on a cluster": -0.48, "HSE06-D3(BJ)": -0.44, "rev-vdW-DF2": -0.48, "RPBE": 0.15, "ωB97M-V on a cluster": -0.45}, "agreement": "The slab's 3 methods with dispersion agree on the sign, and span 0.12 eV, or 21% of r²SCAN+rVV10's value. RPBE, without dispersion, has the opposite sign to r²SCAN+rVV10.", "zero_point_term_to_add_eV": {"r²SCAN+rVV10": 0.01}}, {"quantity": "desorption energy of what leaves", "definition": "The energy of the products apart less that of the path's end. It includes the surface's relaxation afterwards, and no barrier to it was searched for.", "eV": {"r²SCAN+rVV10": 0.37, "CCSD(T) on a cluster": 0.3, "HSE06-D3(BJ)": 0.37, "rev-vdW-DF2": 0.35, "RPBE": 0.01, "ωB97M-V on a cluster": 0.31}, "agreement": "The slab's 3 methods with dispersion agree on the sign, and span 0.02 eV, or 5% of r²SCAN+rVV10's value.", "zero_point_term_to_add_eV": {"r²SCAN+rVV10": -0.06}}], "rate_constants": {"about": "log₁₀ of rates in s⁻¹ over one saddle at one site, by harmonic transition-state theory. Each takes its method's energies, and r²SCAN+rVV10's quantum vibrations of the atoms that the zero-point terms cover, with those under 50 cm⁻¹ raised to that. The spread is that of the methods with dispersion. It isn't the whole error, since tunnelling, other paths, anharmonic motion and the other atoms' entropy are left out. None is given where a barrier is too low for the theory, or from a molecule that the method binds by under 3kT. They haven't been checked against measurements, and aren't rates of growth or etching.", "tables": [{"of": "From the gas over the saddle. It's for a free site and an ideal gas at 1 Torr, and holds while adsorbed molecules mostly desorb again. None is given where they would mostly fill the site.", "rates": [{"celsius": 100, "log10_per_second": {"r²SCAN+rVV10": 1.7, "CCSD(T) on a cluster": -2.8, "HSE06-D3(BJ)": -0.7, "rev-vdW-DF2": 0.7, "RPBE": -10.9, "ωB97M-V on a cluster": -1.3}, "spread_in_decades": 4.5}, {"celsius": 200, "log10_per_second": {"r²SCAN+rVV10": 1.2, "CCSD(T) on a cluster": -2.3, "HSE06-D3(BJ)": -0.7, "rev-vdW-DF2": 0.4, "RPBE": -8.7, "ωB97M-V on a cluster": -1.2}, "spread_in_decades": 3.5}, {"celsius": 300, "log10_per_second": {"r²SCAN+rVV10": 0.9, "CCSD(T) on a cluster": -2.0, "HSE06-D3(BJ)": -0.6, "rev-vdW-DF2": 0.3, "RPBE": -7.3, "ωB97M-V on a cluster": -1.0}, "spread_in_decades": 2.9}, {"celsius": 400, "log10_per_second": {"r²SCAN+rVV10": 0.7, "CCSD(T) on a cluster": -1.8, "HSE06-D3(BJ)": -0.6, "rev-vdW-DF2": 0.1, "RPBE": -6.3, "ωB97M-V on a cluster": -1.0}, "spread_in_decades": 2.5}]}, {"of": "From the adsorbed complex over the saddle. The molecule can desorb instead, so this doesn't rank gases by how readily they react.", "rates": [{"celsius": 100, "log10_per_second": {"r²SCAN+rVV10": 5.0, "CCSD(T) on a cluster": 1.7, "HSE06-D3(BJ)": 3.4, "rev-vdW-DF2": 4.7, "RPBE": null, "ωB97M-V on a cluster": 2.9}, "spread_in_decades": 3.3}, {"celsius": 200, "log10_per_second": {"r²SCAN+rVV10": 6.2, "CCSD(T) on a cluster": 3.6, "HSE06-D3(BJ)": 5.0, "rev-vdW-DF2": 6.0, "RPBE": null, "ωB97M-V on a cluster": 4.6}, "spread_in_decades": 2.6}, {"celsius": 300, "log10_per_second": {"r²SCAN+rVV10": 7.0, "CCSD(T) on a cluster": 4.8, "HSE06-D3(BJ)": 6.0, "rev-vdW-DF2": 6.8, "RPBE": null, "ωB97M-V on a cluster": 5.7}, "spread_in_decades": 2.2}, {"celsius": 400, "log10_per_second": {"r²SCAN+rVV10": 7.5, "CCSD(T) on a cluster": 5.7, "HSE06-D3(BJ)": 6.7, "rev-vdW-DF2": 7.4, "RPBE": null, "ωB97M-V on a cluster": 6.4}, "spread_in_decades": 1.8}]}, {"of": "Backwards from the path's end over the saddle. The molecule can desorb instead, so this doesn't rank gases by how readily they react.", "rates": [{"celsius": 100, "log10_per_second": {"r²SCAN+rVV10": 5.8, "CCSD(T) on a cluster": 2.4, "HSE06-D3(BJ)": 5.0, "rev-vdW-DF2": 5.8, "RPBE": null, "ωB97M-V on a cluster": 4.3}, "spread_in_decades": 3.4}, {"celsius": 200, "log10_per_second": {"r²SCAN+rVV10": 6.9, "CCSD(T) on a cluster": 4.3, "HSE06-D3(BJ)": 6.3, "rev-vdW-DF2": 7.0, "RPBE": null, "ωB97M-V on a cluster": 5.7}, "spread_in_decades": 2.7}, {"celsius": 300, "log10_per_second": {"r²SCAN+rVV10": 7.7, "CCSD(T) on a cluster": 5.5, "HSE06-D3(BJ)": 7.2, "rev-vdW-DF2": 7.7, "RPBE": null, "ωB97M-V on a cluster": 6.7}, "spread_in_decades": 2.2}, {"celsius": 400, "log10_per_second": {"r²SCAN+rVV10": 8.2, "CCSD(T) on a cluster": 6.3, "HSE06-D3(BJ)": 7.8, "rev-vdW-DF2": 8.2, "RPBE": null, "ωB97M-V on a cluster": 7.4}, "spread_in_decades": 1.9}]}]}, "notes": ["HSE06-D3(BJ)'s exact exchange is on VASP's coarser grid (PRECFOCK = Fast). "], "states": {"about": "All of these are r²SCAN+rVV10's, unless a key names another method. An atom's number is its place in the cell, and a bonded neighbour is any atom within about 1.3 times the sum of the covalent radii, which at a saddle can be a mere contact. Energies count from the surface before the step, with any arriving gas far away. An imaginary wavenumber is from DFT's curvature along a direction that the optimiser's model gave, so its size is roughly a lower limit. Stiff vibrations are the harmonic ones above 1300 cm⁻¹, of the atoms around the reacting bonds alone. A slab's gap and edges are those of the whole thin slab at its k-points, surface states and underside included, so they aren't the material's own. Where a molecule has no bound empty level, its LUMO is a state of its box. The dipole is the whole cell's, and is positive where its positive end is on top. Bader's charges are from VASP's smooth valence density, in basins that critic2 found, and in tests lay up to 0.23 e from those of our DFT code (about 6% of Si's, and 10% of H's). ", "in_order": [{"state": "the surface before the step", "is": "a minimum", "lengths_Å": {"H102–Cl114": 3.58, "O98–H102": 0.96, "Si112–Cl114": 2.05}, "stiff_vibrations_per_cm": [2312, 3756], "bonded_neighbours_Å": {"O98": "H102 0.96, Si74 1.63", "H102": "O98 0.96", "Si112": "H113 1.46, O105 1.60, Cl115 2.04, Cl114 2.05", "Cl114": "Si112 2.05"}, "bader_charges_e": {"O98": -1.48, "H102": 0.66, "Si112": 2.92, "Cl114": -0.75}, "gap_eV": {"r²SCAN+rVV10": 6.71, "HSE06-D3(BJ)": 7.79}, "band_edges_from_the_vacuum_eV": {"r²SCAN+rVV10": {"highest_filled": -8.08, "lowest_empty": -1.37}, "HSE06-D3(BJ)": {"highest_filled": -9.0, "lowest_empty": -1.21}}, "dipole_e_Å": 0.06}, {"state": "the arriving gas", "is": "a molecule of H₂O₂", "lengths_Å": {"O116–H118": 0.97}, "stiff_vibrations_per_cm": [1327, 1430, 3727, 3729], "bonded_neighbours_Å": {"O116": "H118 0.97, O117 1.45", "H118": "O116 0.97"}, "bader_charges_e": {"O116": -0.61, "H118": 0.61}, "homo_lumo_gap_eV": {"r²SCAN+rVV10": 5.93, "HSE06-D3(BJ)": 7.35}}, {"state": "the adsorbed complex", "is": "a minimum off the path, the lowest that was found with the gas whole, which may lie at another site", "energy_eV": -0.67, "lengths_Å": {"O116–H118": 0.98, "O117–H104": 1.7, "H119–O106": 1.73}, "stiff_vibrations_per_cm": [1443, 1468, 2304, 3301, 3518, 3587], "bonded_neighbours_Å": {"H104": "O100 0.99", "O106": "H109 0.97, Si82 1.64", "O116": "H118 0.98, O117 1.45", "O117": "H119 0.99, O116 1.45", "H118": "O116 0.98", "H119": "O117 0.99"}, "bader_charges_e": {"H104": 0.69, "O106": -1.46, "O116": -0.63, "O117": -0.66, "H118": 0.62, "H119": 0.68, "sum over the atoms from the gas": 0.01}, "gap_eV": {"r²SCAN+rVV10": 6.13, "HSE06-D3(BJ)": 7.6}, "dipole_e_Å": -0.21}, {"state": "the path's start", "is": "a minimum", "energy_eV": -0.16, "lengths_Å": {"Si112–O116": 1.8, "H118–O98": 1.49, "H102–Cl114": 2.23, "O116–H118": 1.04, "O98–H102": 0.98, "Si112–Cl114": 2.43}}, {"state": "the saddle", "is": "a saddle", "energy_eV": -0.15, "lengths_Å": {"Si112–O116": 1.76, "H118–O98": 1.37, "H102–Cl114": 2.0, "O116–H118": 1.09, "O98–H102": 1.0, "Si112–Cl114": 2.69}, "angles_deg": {"H118–O116–Si112": 122, "Cl114–Si112–O116": 75, "O116–H118–O98": 173, "H102–O98–H118": 92, "O98–H102–Cl114": 142, "Si112–Cl114–H102": 94}, "stiff_vibrations_per_cm": [1521, 1599, 1753, 2367, 3104, 3212], "bonded_neighbours_Å": {"O98": "H102 1.00, Si74 1.65", "H102": "O98 1.00", "Si112": "H113 1.45, O105 1.60, O116 1.76, Cl115 2.07, Cl114 2.69", "Cl114": "Si112 2.69", "O116": "H118 1.09, O117 1.46, Si112 1.76", "H118": "O116 1.09"}, "bader_charges_e": {"O98": -1.48, "H102": 0.68, "Si112": 2.95, "Cl114": -0.71, "O116": -0.9, "H118": 0.69}, "gap_eV": {"r²SCAN+rVV10": 4.54, "HSE06-D3(BJ)": 5.86}, "dipole_e_Å": -0.48}, {"state": "the path's end", "is": "a minimum", "energy_eV": -0.56, "lengths_Å": {"Si112–O116": 1.67, "H118–O98": 0.99, "H102–Cl114": 1.33, "O116–H118": 1.68, "O98–H102": 1.65, "Si112–Cl114": 3.88}, "stiff_vibrations_per_cm": [1462, 2303, 2335, 3272, 3440], "bonded_neighbours_Å": {"O98": "H118 0.99, Si74 1.63", "H102": "Cl114 1.33", "Si112": "H113 1.46, O105 1.60, O116 1.67, Cl115 2.03", "Cl114": "H102 1.33", "O116": "O117 1.46, Si112 1.67", "H118": "O98 0.99"}, "bader_charges_e": {"O98": -1.47, "H102": 0.43, "Si112": 2.99, "Cl114": -0.44, "O116": -0.87, "H118": 0.67}, "gap_eV": {"r²SCAN+rVV10": 5.69, "HSE06-D3(BJ)": 7.27}, "dipole_e_Å": -0.25}, {"state": "the surface after the step", "is": "a minimum", "lengths_Å": {"Si112–O116": 1.66, "H118–O98": 0.98, "O116–H118": 1.82}, "stiff_vibrations_per_cm": [1459, 2309, 3452, 3519], "bonded_neighbours_Å": {"O98": "H118 0.98, Si74 1.62", "Si112": "H113 1.46, O105 1.60, O116 1.66, Cl115 2.03", "O116": "O117 1.46, Si112 1.66", "H118": "O98 0.98"}, "bader_charges_e": {"O98": -1.48, "Si112": 2.99, "O116": -0.87, "H118": 0.67}, "gap_eV": {"r²SCAN+rVV10": 5.62, "HSE06-D3(BJ)": 7.18}, "band_edges_from_the_vacuum_eV": {"r²SCAN+rVV10": {"highest_filled": -7.5, "lowest_empty": -1.88}, "HSE06-D3(BJ)": {"highest_filled": -8.54, "lowest_empty": -1.36}}, "dipole_e_Å": -0.13}, {"state": "the leaving gas", "is": "a molecule of HCl", "lengths_Å": {"H102–Cl114": 1.28}, "stiff_vibrations_per_cm": [2971], "bonded_neighbours_Å": {"H102": "Cl114 1.28", "Cl114": "H102 1.28"}, "bader_charges_e": {"H102": 0.29, "Cl114": -0.29}, "homo_lumo_gap_eV": {"r²SCAN+rVV10": 7.8, "HSE06-D3(BJ)": 8.31}}]}, "structures": {"about": "Positions in Å of the reacting groups and the atoms that hold them, with the vacuum along +z. The slab is periodic in its plane, so two bonded atoms may be printed a cell apart. The minima and saddles are r²SCAN+rVV10's.", "the path's start": "Si74 1.20 10.53 12.40; O98 1.33 10.95 13.98; H102 1.36 11.89 14.26; O105 4.99 11.64 14.25; Si112 4.55 11.30 15.76; H113 4.89 12.12 16.91; Cl114 2.73 12.92 15.70; Cl115 5.88 9.74 16.22; O116 3.09 10.25 15.66; O117 3.10 8.79 15.64; H118 2.34 10.51 14.98; H119 3.78 8.58 14.95", "the saddle": "Si74 1.22 10.52 12.42; O98 1.36 10.89 14.02; H102 1.45 11.83 14.36; O105 4.99 11.66 14.25; Si112 4.58 11.19 15.72; H113 4.68 12.06 16.88; Cl114 2.54 12.95 15.61; Cl115 5.97 9.74 16.22; O116 3.13 10.20 15.57; O117 3.16 8.74 15.65; H118 2.33 10.44 14.86; H119 3.81 8.50 14.94", "the path's end": "Si74 1.23 10.56 12.38; O98 1.38 10.97 13.96; H102 1.20 12.03 15.20; O105 4.92 11.95 14.34; Si112 4.76 10.99 15.61; H113 4.38 11.72 16.82; Cl114 1.38 12.77 16.29; Cl115 6.48 9.98 15.98; O116 3.56 9.96 15.08; O117 3.48 8.78 15.92; H118 2.11 10.48 14.41; H119 4.00 8.17 15.34"}, "notes_on_the_results": {"doubts": ["The path's start lies 0.52 eV above the adsorbed complex. No path up to it was converged, so a higher saddle may lie there. Or a much easier way may start from that complex."]}, "run_times": ["search for the lowest product with the learned potential PET-MAD and D3(BJ), 2 runs (117 to 119 atoms): 518 to 590 s each on 16 vCPUs (AMD EPYC).", "first guesses at the step's saddles with the learned potential PET-MAD and D3(BJ), 2 runs (117 to 119 atoms): 667 to 794 s each on 16 vCPUs (AMD EPYC).", "relaxations with a learned potential, and not DFT, 3 runs (115 to 119 atoms): 37 to 54 s each on one shared H100.", "checks of the proposed structures with the learned potential PET-MAD and D3(BJ), 3 runs (117 to 119 atoms): 40 to 196 s each on 8 vCPUs (AMD EPYC).", "search for the step's paths with the learned potential PET-MAD and D3(BJ) (119 atoms): 3,794 s on 16 vCPUs (AMD EPYC).", "searches for saddles and their ends with a learned potential, and not DFT, 3 runs (119 atoms): 36 to 245 s each on one shared H100.", "single points of a molecule or a capped cluster in HSE06-D3(BJ), ωB97M-V, r²SCAN+rVV10, in a triple-zeta basis, in PySCF, 7 runs (2 to 16 atoms): 9 to 139 s each on 8 vCPUs (AMD EPYC, Intel Xeon).", "CCSD(T) of a molecule or a capped cluster in a triple-zeta basis, with MP2 in a quadruple-zeta one, in PySCF, 3 runs (2 to 12 atoms): 7 to 144 s each on 8 vCPUs (AMD EPYC, Intel Xeon).", "CCSD(T) of a molecule or a capped cluster in a triple-zeta basis, with MP2 in a quadruple-zeta one, in PySCF, 4 runs (14 to 16 atoms): 199 to 488 s each on 16 vCPUs (AMD EPYC)."]}